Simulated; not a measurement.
{"formula": "ZnO2", "space_group": "Pa-3", "property": "phonon spectrum", "method": {"name": "harmonic phonons by finite displacements in r²SCAN", "program": "The DFT code for the forces and phonopy 4.13 for the interpolation, with our own scripts for the force constants and sums", "known_error": "In our tests of r²SCAN on insulators without moments, the highest optical frequency at Γ, without any longitudinal shift, was typically 1.3% from the measured one (91 crystals) and the entropy at 298 K 1.2% (62), with nine in ten within about 6 and 4%, but one soft polar mode was 30% too low."}, "notes": ["The force constants are from frozen waves at 6 distinct wavevectors, on a superlattice that is at least 16 Å across.", "The LO–TO splitting is from Born charges and ε∞ found by perturbation theory with r²SCAN.", "The sums over the modes are given whether or not the crystal survives to each temperature, and leave out anharmonicity and thermal expansion.", "An instability between the calculated wavevectors could be missed, as could a weak one to a uniform strain.", "The Debye temperature is that of a Debye spectrum with the same mean frequency, and can lie far from the usual one, which rests on the sound waves.", "The dispersion's lines are in the reciprocal axes of the conventional cell, and run from Γ up to the wave that doubles the primitive cell. A point with * is interpolated, which is least sure for the lowest branches, and can make a real mode imaginary. At ζ = 0 the longitudinal modes have their shift for that direction.", "The remaining notes are on the crystal's structure and ground state.", "The gap in r²SCAN is typically 20 to 30% too narrow, by our tests."], "caution": "The crystal's structure or ground state is in some doubt; see the notes after the results.", "structure": {"cell": {"a": 4.873}, "sites": [["Zn", "4a", 0, 0, 0], ["O", "8c", 0.4122, 0.4122, 0.4122]], "relaxed_in": "r²SCAN", "starting_structure": "a calculated one from the Materials Project"}, "values": {"has_imaginary_modes": false, "highest_frequency_cm-1": 882, "optical_frequencies_at_gamma_cm-1": [132, 132, 132, 132, 132, 147, 196, 196, 196, 263, 263, 263, 301, 339, 339, 339, 364, 364, 395, 395, 395, 411, 411, 421, 421, 421, 468, 468, 468, 881, 881, 881, 882], "frequencies_at_zone_boundary_cm-1": {"X": [102, 102, 103, 103, 166, 166, 170, 170, 178, 178, 189, 189, 277, 277, 292, 292, 312, 312, 364, 364, 381, 381, 385, 385, 417, 417, 427, 427, 465, 465, 469, 469, 881, 881, 881, 881], "M": [130, 130, 130, 130, 145, 145, 145, 145, 224, 224, 224, 224, 257, 257, 257, 257, 335, 335, 335, 335, 372, 372, 372, 372, 440, 440, 440, 440, 463, 463, 463, 463, 881, 881, 881, 881], "R": [131, 131, 131, 131, 131, 131, 131, 131, 258, 258, 258, 258, 258, 258, 258, 258, 267, 267, 267, 267, 429, 429, 429, 429, 432, 432, 432, 432, 450, 450, 450, 450, 882, 882, 882, 882]}, "dispersion_cm-1": {"(ζ, 0, 0)": {"ζ = 0": [0, 0, 0, 132, 132, 132, 132, 133, 147, 196, 196, 197, 263, 263, 301, 323, 339, 339, 364, 364, 395, 395, 395, 405, 411, 411, 421, 421, 457, 467, 467, 467, 881, 881, 881, 882], "ζ = 1/4*": [60, 60, 111, 125, 127, 145, 148, 151, 156, 190, 191, 202, 269, 272, 296, 313, 314, 341, 348, 367, 380, 397, 400, 401, 409, 411, 421, 425, 462, 467, 467, 469, 881, 881, 881, 882], "ζ = 1/2": [102, 102, 103, 103, 166, 166, 170, 170, 178, 178, 189, 189, 277, 277, 292, 292, 312, 312, 364, 364, 381, 381, 385, 385, 417, 417, 427, 427, 465, 465, 469, 469, 881, 881, 881, 881]}, "(ζ, ζ, 0)": {"ζ = 0": [0, 0, 0, 132, 132, 132, 132, 133, 147, 196, 196, 197, 263, 263, 301, 323, 339, 339, 364, 364, 395, 395, 395, 405, 411, 411, 421, 421, 457, 467, 467, 467, 881, 881, 881, 882], "ζ = 1/4": [82, 83, 132, 133, 138, 143, 146, 152, 183, 186, 206, 206, 248, 275, 291, 291, 314, 332, 341, 360, 379, 388, 391, 404, 414, 425, 430, 435, 454, 467, 467, 468, 881, 881, 881, 882], "ζ = 1/2": [130, 130, 130, 130, 145, 145, 145, 145, 224, 224, 224, 224, 257, 257, 257, 257, 335, 335, 335, 335, 372, 372, 372, 372, 440, 440, 440, 440, 463, 463, 463, 463, 881, 881, 881, 881]}, "(ζ, ζ, ζ)": {"ζ = 0": [0, 0, 0, 132, 132, 132, 132, 133, 147, 196, 196, 197, 263, 263, 301, 323, 339, 339, 364, 364, 395, 395, 395, 405, 411, 411, 421, 421, 457, 467, 467, 467, 881, 881, 881, 882], "ζ = 1/4*": [95, 95, 128, 128, 133, 149, 158, 158, 185, 215, 215, 224, 256, 256, 284, 297, 297, 300, 333, 333, 390, 394, 394, 420, 420, 433, 433, 440, 444, 465, 465, 466, 881, 881, 881, 882], "ζ = 1/2": [131, 131, 131, 131, 131, 131, 131, 131, 258, 258, 258, 258, 258, 258, 258, 258, 267, 267, 267, 267, 429, 429, 429, 429, 432, 432, 432, 432, 450, 450, 450, 450, 882, 882, 882, 882]}}, "density_of_states": {"bin_width_cm-1": 50, "percent_of_modes": [0, 2, 16, 7, 8, 13, 7, 10, 14, 11, 0, 0, 0, 0, 0, 0, 0, 11]}, "mean_frequency_cm-1": 359, "mean_frequency_by_element_cm-1": {"Zn": 178, "O": 450}, "debye_temperature_of_the_mean_frequency_K": 689, "widest_gap_cm-1": 411, "branch_groups": [{"branches": 32, "range_cm-1": [0, 470], "kinetic_energy_percent": {"O": 63, "Zn": 37}}, {"branches": 4, "range_cm-1": [881, 882], "kinetic_energy_percent": {"O": 100}}], "zero_point_energy_meV_per_atom": 66.8, "vibrational_free_energy_meV_per_atom": {"50 K": 67, "100 K": 65, "200 K": 57, "298 K": 41, "600 K": -44, "1000 K": -213}, "vibrational_entropy_J_per_K_mol_atoms": {"50 K": 0.8, "100 K": 4.1, "200 K": 12.1, "298 K": 19.1, "600 K": 34.1, "1000 K": 46.2}, "isochoric_heat_capacity_J_per_K_mol_atoms": {"50 K": 2.4, "100 K": 7.7, "200 K": 15.5, "298 K": 19.2, "600 K": 23.1, "1000 K": 24.2}, "isochoric_specific_heat_at_298_K_J_per_g_K": 0.592, "mean_on_site_force_constant_N_per_m": {"Zn": 143, "O": 232}, "rms_displacement_along_one_axis_at_298_K_Å": {"Zn": 0.075, "O": 0.074}, "rms_displacement_along_one_axis_at_0_K_Å": {"Zn": 0.041, "O": 0.054}}, "ground_state": {"method": "r²SCAN", "program": "dft", "energy_above_hull_meV_per_atom": 213, "magnetic_order": "none"}, "notes_on_the_results": {"notes": ["The optical frequencies at Γ are without the shift of the longitudinal modes, which takes none above the highest.", "The zone's boundary is listed only where a wave doubles the cell. The softest mode there has 81% of its kinetic energy on Zn and 19% on O, and moves the atoms mostly across the wavevector. Zn moves furthest.", "The remaining notes are on the crystal's structure and ground state.", "Learned potentials relaxed some other structures of this formula and put them higher, and DFT didn't calculate them, so one may still be lower."]}, "run_times": {"this_property": ["r²SCAN single point, 5 runs (12 atoms, 128 k-points): 4 to 12 s each on 4 vCPUs (AMD EPYC), summing to 46 s.", "r²SCAN single point, 31 runs: from 9 s (24 atoms, 64 k-points) to 24 s (48 atoms, 32 k-points) on 16 vCPUs (AMD EPYC), summing to 8.6 min.", "r²SCAN DFPT permittivity and Born charges with their ground state (12 atoms, 5×5×5 k-mesh, further k-points of its own for the field's response): 8 s on 4 vCPUs (AMD EPYC).", "phonopy, phonon spectrum and thermal properties from given force constants (12 atoms): 3 s on 4 vCPUs (AMD EPYC).", "phonopy, phonon density of states from given force constants (12 atoms): 3 s on 4 vCPUs (AMD EPYC).", "phonopy, phonon dispersion from given force constants (12 atoms): 2 s on 4 vCPUs (AMD EPYC).", "Together these used 2.4 vCPU-hours."]}}